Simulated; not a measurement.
{"formula": "C8H8ClNO", "space_group": "Cc", "property": "electric field gradients and quadrupole couplings", "method": {"name": "r²SCAN+rVV10", "program": "dft", "known_error": "In our tests on 74 crystals, 83 quadrupole couplings of various elements lay typically 10% from the measured ones, and within 25% four times in five, though small ones can be far off."}, "notes": ["The gradients are for atoms at rest. Vzz is the tensor's principal value of largest size. A coupling is the size of eQVzz/h, for the isotope's tabulated quadrupole moment Q (Stone, IAEA, INDC(NDS)-0833, 2021). A site's number counts its element's sites in the structure's order.", "Our tests had no ²H, and no ¹⁴N in a molecule. Where water or a CH₃, NH₃ or NH₄ group turns, a measured coupling is an average, and can be far smaller.", "The remaining notes are on the crystal's structure and ground state.", "In a crystal of molecules, the gap in r²SCAN+rVV10 was typically 35 to 45% narrower than by G₀W₀ in our tests."], "values": {"sites": {"C1": {"Vzz_1e21_V_per_m2": 2.7, "asymmetry": 0.16}, "C2": {"Vzz_1e21_V_per_m2": 2.12, "asymmetry": 0.39}, "C3": {"Vzz_1e21_V_per_m2": 3.22, "asymmetry": 0.38}, "C4": {"Vzz_1e21_V_per_m2": 3.12, "asymmetry": 0.09}, "C5": {"Vzz_1e21_V_per_m2": 4.45, "asymmetry": 0.23}, "C6": {"Vzz_1e21_V_per_m2": -3.05, "asymmetry": 0.05}, "C7": {"Vzz_1e21_V_per_m2": 2.57, "asymmetry": 0.36}, "C8": {"Vzz_1e21_V_per_m2": 2.95, "asymmetry": 0.16}, "H1": {"Vzz_1e21_V_per_m2": 2.86, "asymmetry": 0.08, "isotope": "2H", "quadrupole_coupling_size_MHz": 0.198, "highest_NQR_line_MHz": 0.153}, "H2": {"Vzz_1e21_V_per_m2": 2.91, "asymmetry": 0.06, "isotope": "2H", "quadrupole_coupling_size_MHz": 0.201, "highest_NQR_line_MHz": 0.154}, "H3": {"Vzz_1e21_V_per_m2": 2.7, "asymmetry": 0.07, "isotope": "2H", "quadrupole_coupling_size_MHz": 0.186, "highest_NQR_line_MHz": 0.143}, "H4": {"Vzz_1e21_V_per_m2": 2.9, "asymmetry": 0.06, "isotope": "2H", "quadrupole_coupling_size_MHz": 0.2, "highest_NQR_line_MHz": 0.153}, "H5": {"Vzz_1e21_V_per_m2": 2.88, "asymmetry": 0.06, "isotope": "2H", "quadrupole_coupling_size_MHz": 0.199, "highest_NQR_line_MHz": 0.152}, "H6": {"Vzz_1e21_V_per_m2": 2.67, "asymmetry": 0.06, "isotope": "2H", "quadrupole_coupling_size_MHz": 0.184, "highest_NQR_line_MHz": 0.141}, "H7": {"Vzz_1e21_V_per_m2": 2.94, "asymmetry": 0.06, "isotope": "2H", "quadrupole_coupling_size_MHz": 0.203, "highest_NQR_line_MHz": 0.156}, "H8": {"Vzz_1e21_V_per_m2": 2.79, "asymmetry": 0.25, "isotope": "2H", "quadrupole_coupling_size_MHz": 0.193, "highest_NQR_line_MHz": 0.157}, "O": {"Vzz_1e21_V_per_m2": -14.7, "asymmetry": 0.3, "isotope": "17O", "quadrupole_coupling_size_MHz": 9.09, "highest_NQR_line_MHz": 2.68}, "N": {"Vzz_1e21_V_per_m2": -6.38, "asymmetry": 0.53, "isotope": "14N", "quadrupole_coupling_size_MHz": 3.15, "highest_NQR_line_MHz": 2.78}, "Cl": {"Vzz_1e21_V_per_m2": 36.4, "asymmetry": 0.02, "Vzz_axis": "towards a neighbouring C", "isotope": "35Cl", "quadrupole_coupling_size_MHz": 71.9, "highest_NQR_line_MHz": 36.0}}}, "structure": {"cell": {"a": 4.91, "b": 18.236, "c": 8.577, "beta": 98.08}, "sites": [["C", "4a", 0, 0.0189, 0], ["C", "4a", 0.0738, 0.1197, 0.8296], ["C", "4a", 0.1561, 0.2614, 0.4728], ["C", "4a", 0.2374, 0.0383, 0.0994], ["C", "4a", 0.2616, 0.1989, 0.3798], ["C", "4a", 0.3123, 0.1392, 0.9301], ["C", "4a", 0.3951, 0.098, 0.0658], ["C", "4a", 0.4187, 0.4399, 0.365], ["H", "4a", 0.0123, 0.1518, 0.724], ["H", "4a", 0.0805, 0.3878, 0.6428], ["H", "4a", 0.0966, 0.1599, 0.3425], ["H", "4a", 0.2328, 0.4542, 0.2871], ["H", "4a", 0.3005, 0.0067, 0.2054], ["H", "4a", 0.3393, 0.2193, 0.2749], ["H", "4a", 0.3774, 0.4726, 0.0277], ["H", "4a", 0.3972, 0.2188, 0.7727], ["O", "4a", 0.2397, 0.2734, 0.6125], ["N", "4a", 0.46, 0.1995, 0.8843], ["Cl", "4a", 0.0336, 0.3498, 0.9936]], "relaxed_in": "r²SCAN+rVV10", "starting_structure": "a measured one from the Crystallography Open Database"}, "ground_state": {"method": "r²SCAN+rVV10", "program": "dft", "energy_above_hull_meV_per_atom": 234, "magnetic_order": "none"}, "notes_on_the_results": {"notes": ["Among the atoms of Cl, Vzz lies along 2 different directions.", "By Löwdin's projections, Cl's p orbital along the axis of Vzz holds 1.28 electrons, and the two across it 1.96 each on average. These counts move charge from anions to cations, so they compare only between sites with like neighbours, and to about 0.03 electron. In our tests such counts followed large changes of a gradient, but not always those of about 10%.", "The remaining notes are on the crystal's structure and ground state.", "Its volume ends 8% smaller than in the measured structure from which it began. The calculation leaves out thermal and zero-point expansion."]}, "run_times": {"this_property": ["r²SCAN+rVV10 single point with electric field gradients (38 atoms, 128 k-points): 21 s on 16 vCPUs (AMD EPYC).", "r²SCAN+rVV10 single point (38 atoms, 128 k-points): 20 s on 16 vCPUs (AMD EPYC).", "Together these used 11 vCPU-minutes."]}}